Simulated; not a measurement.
{"formula": "LaCo3Ga2", "space_group": "P6/mmm", "property": "altermagnetism and spin splitting", "method": {"name": "r²SCAN", "program": "dft", "known_error": "Its classing of a given order agreed with a second analysis for all 137 antiferromagnets in our tests, so it is as sure as the calculated order and structure."}, "notes": ["In the calculated order, spins are parallel out to 2.69 Å, and opposed in all of the Co–Co pairs at 3.79 Å and in 2/3 at 4.65 Å. The real crystal's pattern can be another.", "The remaining notes are on the crystal's structure and ground state.", "A crystal with this formula and space group has been made, but this one began from another, predicted structure, and needn't have the same arrangement of atoms.", "r²SCAN puts the magnetic metals Cr, Fe and Co too low in energy beside many of their compounds, so one that has been made can seem unstable, most of all where that element is among its competing phases.", "r²SCAN can give a metal moments that are too large, or that the real one lacks, and can choose the wrong order."], "structure": {"cell": {"a": 5.379, "c": 3.786}, "sites": [["La", "1a", 0, 0, 0], ["Co", "3g", 0.5, 0, 0.5], ["Ga", "2c", "1/3", "2/3", 0]], "relaxed_in": "r²SCAN", "starting_structure": "a calculated one from the Alexandria database"}, "values": {"is_altermagnet": false, "largest_spin_moment_within_a_sphere_μB": 1.44}, "ground_state": {"method": "r²SCAN", "program": "dft", "energy_above_hull_meV_per_atom": 176, "magnetic_order": "antiferromagnetic"}, "notes_on_the_results": {"notes": ["It isn't an altermagnet, since a translation takes one spin's atoms to the other's, which makes the two spins' bands the same at every k-point. None of the orders that were searched is one.", "The remaining notes are on the crystal's structure and ground state.", "Another structure of this formula, one built by analogy with a form of CeCo₃Ga₂, in space group P-62m, lies 29 meV per atom below the crystal."]}}